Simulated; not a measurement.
{"formula": "Ti2Ag", "space_group": "I4/mmm", "property": "relaxed structure and ground state", "method": {"name": "LAK", "program": "VASP 6.6.1", "in_general": "The crystal is relaxed with density functional theory in VASP, a plane-wave PAW code, using LAK, a meta-GGA functional, with spin. DFT starts from a learned potential's guess (PET-MAD or PET-OMat) where that lies near the starting structure, and from the starting structure too where the guess goes far. A few collinear magnetic orders are tried wherever a moment survives, and the relaxation keeps the starting symmetry unless such an order lowers it. All this is at 0 K, for perfectly ordered crystals, without zero-point energy, spin–orbit coupling, a Hubbard U or long-range dispersion forces. VASP gives the energies, forces and stresses, and our own optimiser moves the atoms and the cell, with the stress corrected for the finite cutoff."}, "structure": {"cell": {"a": 2.965, "c": 12.337}, "sites": [["Ti", "4e", 0, 0, 0.3264], ["Ag", "2a", 0, 0, 0]], "relaxed_in": "LAK", "starting_structure": "a calculated one from the Materials Project", "before_relaxation": {"space_group": "I4/mmm", "cell": {"a": 2.945, "c": 11.824}, "sites": [["Ti", "4e", 0, 0, 0.3285], ["Ag", "2a", 0, 0, 0]]}}, "values": {"volume_Å3_per_atom": 18.08, "density_g_per_cm3": 6.23, "formation_energy_eV_per_atom": 0.058, "band_gap_eV": 0.0, "magnetic_order": "none"}, "notes_on_the_results": {"notes": ["Relaxed Ti₂Ag: space group I4/mmm, 3 atoms in the primitive cell, 18.08 Å³ per atom, 6.23 g/cm³", "Neighbours: Ti has 8 Ti (4 at 2.82 and 4 at 2.97 Å) and 4 Ag at 3.00 Å [cuboctahedron]. Ag has 4 Ag at 2.97 Å and 8 Ti at 3.00 Å [cuboctahedron].", "Formation energy: 0.058 eV per atom, from ω-Ti (space group P6/mmm, ferrimagnetic in LAK, unlike the real metal; LAK puts this form 16 meV per atom lower than hcp Ti) and fcc Ag (space group Fm-3m).", "Magnetism: no moments. No lower state came from starting with parallel spins.", "Band gap (LAK): none, so it is a metal. The density of states at the Fermi level, averaged over about 0.1 eV, is 0.60 per eV per atom."]}, "run_times": {"this_calculation": ["VASP, LAK single point, 3 runs (3 atoms, light settings): from 36 s (512 k-points) to 82 s (512 k-points, spin-polarised) on 4 vCPUs (AMD EPYC), summing to 2.7 min.", "The learned potential PET-OMat, finite-difference Hessian to precondition DFT's relaxation, 2 runs (3 atoms): 13 to 16 s each on 4 vCPUs (Intel Xeon).", "VASP, LAK relaxation (3 atoms, 400 k-points, 6 steps): 4.4 min on 4 vCPUs (AMD EPYC).", "VASP, LAK relaxation (3 atoms, 1,944 k-points, 4 steps): 2.3 min on 16 vCPUs (Intel Xeon).", "VASP, LAK single point with band energies (3 atoms, 800 k-points, bands at 184 k-points): 3.3 min on 4 vCPUs (AMD EPYC).", "Together these used 80 vCPU-minutes."]}}